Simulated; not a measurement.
{"material": "amorphous Si₀.₆Al₀.₄O₁.₈ on monolayer MoS₂", "family": "amorphous insulators on monolayer channels", "design": {"channel": "MoS2", "host": "Si", "guest": "Al", "share": 0.4, "nitrogen": 0}, "what": "one periodic stack of amorphous Si₀.₆Al₀.₄O₁.₈ and monolayer MoS₂, with two interfaces", "formula": "Al18Mo12H8O85S24Si27", "method": "A stack is periodic, with one perfect trigonal prismatic sheet of 12 formula units between the two faces of a film of the insulator. The film was melted and quenched alone by the learned potential PET-MAD, with every mass set to 25 u, and four hydrogens on each face, which extra anions balance (two H₂O in an oxide). Restraints kept it within 21 Å, the anions apart, and each hydrogen on an anion near its face. That potential, with D3's dispersion, laid the sheet on the film and set the stack's height. Then r²SCAN+rVV10 relaxed its atoms for up to about eight steps at Γ, and r²SCAN at one other k-point lined up the sheet and the film's middle by the potentials at their atoms. The insulator's edges are medians over 6 cells of the glass alone, which PET-MAD quenched and r²SCAN relaxed. They are from PBE0 with 1/ε∞ of exact exchange, in one snapshot of PET-MAD's zero-point and 300 K vibrations. The sheet is cut from the 2H crystal, as r²SCAN+rVV10 relaxes that. Its edges are the free sheet's in HSE06, each moved as spin–orbit coupling moves r²SCAN's. The code is our DFT code, but for the crystal, the spin–orbit shifts and the glass's ε∞, which are VASP's.", "check_against_measurements": {"summary": "This method failed its check, against 20 barriers for holes by photoemission on MoS₂ and WS₂ of one or more layers. A change of insulator was 1.31 eV off (root mean square), where 0.5 was allowed and predicting no change gives 1.28. The values were 1.0 eV off, and the worst, one each of TiO₂ and ZnO, 2.5 eV. Three changes of channel on silica were 0.95 eV off, against 0.57. Six conduction edges by internal photoemission were from 0.4 eV too low to 1.4 eV too high. These figures are from before hydrogen was tethered to the anions in the melt. The channel's gap, which the barrier for electrons subtracts, is unchecked, as are the density, the permittivity and the bonds.", "properties": {}}, "caveats": ["The barriers rest on the dipoles of the film's faces, which the potential and the assumed amount of hydrogen set, and the standard errors leave that out. The potential feels no long-range field, and nothing keeps a film unpolarised. So a stack's barriers are for the film's middle, between faces whose own can differ by 2 eV. An insulator that is grown on a sheet may meet it quite differently, and its screening of the sheet's gap isn't included.", "A stack has a gap if r²SCAN gives it over 0.3 eV at its one k-point. The others are averaged in, and the mean is unsound if they are the majority.", "By our own rule, a cell is partly crystallised if its cations' strongest Bragg peak is over half a perfect crystal's. Glassy ones have 0.15 to 0.4 of it, and some lie between.", "The hybrid's gaps of these glasses can miss those of real films by about 2 eV either way. Silica's is 9.9 eV against a measured 8.9 (Afanas'ev and Stesmans, 2000).", "The quick quench leaves defects in some films, such as molecules of water, or silicon with under four anions."], "against_photoemission": "This very pair wasn't compared. In the check's SiO₂ on monolayer MoS₂, the insulator's conduction edge over the channel's valence edge is 1.41 eV above one group's measured value. In the check's SiO₂ on multilayer MoS₂, the insulator's conduction edge over the channel's valence edge is 0.97 eV above one group's measured value. This design may miss by another amount.", "this_stack": {"electron_barrier_ev": 2.067, "hole_barrier_ev": 4.556, "r2scan_gap_at_one_k_point_ev": 2.137}, "mean_of_all_stacks": {"electron_barrier_ev": 2.499, "hole_barrier_ev": 4.121, "percent_with_a_gap": 100.0}, "partly_crystallised": false, "strongest_bragg_peak_of_the_cations": 0.255, "closest_pair_across_without_hydrogen": {"atoms": "S–O", "angstrom": 3.05}, "hydrogens_on_no_anion": 0, "oxygens_with_two_or_more_hydrogens": 0, "silicons_with_under_four_anions": 0, "quench_ps": 13.8, "structure_from_learned_potential": {"lattice_angstrom": [[11.0, 0.0, 0.0], [-5.5, 9.526, 0.0], [0.0, 0.0, 27.556]], "sites_fractional": [["Mo", 0.1444, 0.6626, 0.0589], ["S", 0.8114, 0.3289, 0.0024], ["S", 0.8113, 0.3286, 0.1151], ["Mo", 0.3123, 0.9954, 0.0586], ["S", 0.9764, 0.6613, 0.0028], ["S", 0.9769, 0.6611, 0.1152], ["Mo", 0.1453, 0.1623, 0.0582], ["S", 0.8116, 0.8288, 0.0025], ["S", 0.8114, 0.8291, 0.1153], ["Mo", 0.3125, 0.4961, 0.0581], ["S", 0.9776, 0.1616, 0.0022], ["S", 0.9787, 0.1619, 0.1151], ["Mo", 0.4788, 0.8287, 0.0587], ["S", 0.1448, 0.4964, 0.0027], ["S", 0.1456, 0.4957, 0.1148], ["Mo", 0.478, 0.3288, 0.0586], ["S", 0.1454, 0.9946, 0.0022], ["S", 0.1459, 0.9963, 0.1149], ["Mo", 0.6449, 0.6623, 0.0588], ["S", 0.3121, 0.3291, 0.0017], ["S", 0.3106, 0.3302, 0.1141], ["Mo", 0.8114, 0.9951, 0.0588], ["S", 0.4796, 0.663, 0.0022], ["S", 0.4781, 0.662, 0.115], ["Mo", 0.6451, 0.1617, 0.0587], ["S", 0.3122, 0.829, 0.0026], ["S", 0.3121, 0.8293, 0.1151], ["Mo", 0.8107, 0.495, 0.0589], ["S", 0.4788, 0.1619, 0.0023], ["S", 0.4786, 0.162, 0.1149], ["Mo", 0.978, 0.8283, 0.0589], ["S", 0.6454, 0.4962, 0.0023], ["S", 0.6442, 0.4956, 0.1153], ["Mo", 0.9779, 0.3282, 0.0588], ["S", 0.6454, 0.9954, 0.0023], ["S", 0.6451, 0.9954, 0.1152], ["O", 0.3287, 0.5548, 0.7656], ["O", 0.3827, 0.0048, 0.6694], ["Si", 0.2172, 0.1604, 0.7637], ["O", 0.6116, 0.9421, 0.3088], ["Al", 0.3292, 0.7572, 0.4193], ["O", 0.2165, 0.2952, 0.4445], ["O", 0.4582, 0.401, 0.578], ["O", 0.1093, 0.7989, 0.8167], ["O", 0.3195, 0.1204, 0.7341], ["O", 0.2559, 0.3847, 0.3501], ["O", 0.7408, 0.3233, 0.4596], ["O", 0.3957, 0.2859, 0.207], ["O", 0.3283, 0.0557, 0.5799], ["Si", 0.8193, 0.0571, 0.6415], ["Si", 0.3566, 0.9508, 0.6106], ["Si", 0.8708, 0.6329, 0.5372], ["O", 0.3554, 0.2092, 0.2988], ["O", 0.0959, 0.407, 0.7134], ["O", 0.3072, 0.467, 0.8533], ["O", 0.2857, 0.7252, 0.7219], ["O", 0.9129, 0.0293, 0.4102], ["O", 0.8557, 0.1804, 0.742], ["O", 0.0765, 0.4271, 0.4924], ["O", 0.1042, 0.1838, 0.7325], ["O", 0.4617, 0.0826, 0.4497], ["O", 0.4808, 0.8574, 0.7933], ["O", 0.7755, 0.8097, 0.3497], ["O", 0.5739, 0.5609, 0.5018], ["Si", 0.571, 0.4366, 0.5349], ["O", 0.1878, 0.0346, 0.2327], ["Al", 0.3987, 0.1633, 0.3524], ["Si", 0.3893, 0.4746, 0.802], ["O", 0.4549, 0.8976, 0.59], ["Si", 0.5975, 0.1947, 0.481], ["Si", 0.4595, 0.156, 0.7052], ["O", 0.9597, 0.2062, 0.6386], ["O", 0.2069, 0.8011, 0.6299], ["Si", 0.8475, 0.8615, 0.4048], ["O", 0.7138, 0.6123, 0.6891], ["Al", 0.1067, 0.3048, 0.3019], ["O", 0.5766, 0.1379, 0.7349], ["O", 0.0687, 0.4395, 0.3068], ["Si", 0.7341, 0.1947, 0.7111], ["O", 0.4781, 0.879, 0.3919], ["O", 0.3238, 0.3091, 0.789], ["O", 0.8108, 0.5979, 0.3124], ["O", 0.1123, 0.6941, 0.9047], ["Al", 0.9238, 0.4076, 0.4521], ["Al", 0.0635, 0.4812, 0.3654], ["Si", 0.6847, 0.7309, 0.4976], ["O", 0.7287, 0.4854, 0.5512], ["O", 0.9453, 0.6115, 0.4896], ["Al", 0.5798, 0.8457, 0.5839], ["Al", 0.2324, 0.8381, 0.6969], ["O", 0.1009, 0.8479, 0.7244], ["Si", 0.3596, 0.561, 0.357], ["O", 0.0643, 0.3279, 0.8033], ["O", 0.6044, 0.7418, 0.7269], ["O", 0.2447, 0.8773, 0.2953], ["O", 0.215, 0.8246, 0.4373], ["O", 0.52, 0.1096, 0.3423], ["Si", 0.0231, 0.2652, 0.748], ["O", 0.1835, 0.6644, 0.5481], ["Al", 0.4526, 0.737, 0.7494], ["Al", 0.3115, 0.1484, 0.5319], ["O", 0.5708, 0.7174, 0.62], ["O", 0.2575, 0.0367, 0.3863], ["Al", 0.7613, 0.0481, 0.5239], ["Al", 0.6992, 0.6503, 0.7582], ["O", 0.1769, 0.2675, 0.2527], ["Si", 0.2226, 0.5721, 0.5124], ["Si", 0.834, 0.7532, 0.3013], ["O", 0.9694, 0.6712, 0.5846], ["O", 0.8701, 0.7789, 0.7771], ["O", 0.9666, 0.1624, 0.3296], ["Si", 0.8942, 0.1493, 0.3806], ["O", 0.1589, 0.5855, 0.8268], ["O", 0.902, 0.5534, 0.8434], ["Si", 0.131, 0.8863, 0.2599], ["O", 0.6986, 0.0787, 0.6687], ["O", 0.7257, 0.7609, 0.2641], ["Al", 0.0997, 0.2611, 0.4919], ["Si", 0.335, 0.3639, 0.4037], ["O", 0.4636, 0.646, 0.3151], ["O", 0.6396, 0.8406, 0.5215], ["Si", 0.0684, 0.6628, 0.8482], ["Al", 0.1607, 0.5639, 0.7529], ["O", 0.3227, 0.6697, 0.4714], ["Si", 0.2898, 0.0039, 0.4386], ["O", 0.2231, 0.0382, 0.4848], ["O", 0.9951, 0.5522, 0.408], ["Al", 0.0873, 0.3778, 0.6489], ["O", 0.5275, 0.306, 0.6802], ["O", 0.0504, 0.3773, 0.8945], ["Si", 0.2776, 0.2009, 0.2492], ["O", 0.8238, 0.9231, 0.6619], ["O", 0.2407, 0.3862, 0.628], ["O", 0.0711, 0.5191, 0.6282], ["Si", 0.1022, 0.6526, 0.598], ["O", 0.7304, 0.1015, 0.3845], ["O", 0.1148, 0.0228, 0.7949], ["Si", 0.5798, 0.0087, 0.3562], ["Al", 0.6961, 0.4435, 0.6974], ["O", 0.0792, 0.7674, 0.2172], ["O", 0.9712, 0.315, 0.4046], ["O", 0.9275, 0.1407, 0.502], ["Al", 0.0246, 0.7107, 0.4358], ["O", 0.5546, 0.5658, 0.8001], ["O", 0.9923, 0.5454, 0.7574], ["O", 0.9552, 0.8068, 0.4135], ["O", 0.6439, 0.1079, 0.5151], ["O", 0.7735, 0.31, 0.802], ["O", 0.7169, 0.7799, 0.4422], ["O", 0.3055, 0.5107, 0.5429], ["O", 0.7293, 0.4928, 0.7618], ["O", 0.4366, 0.305, 0.3928], ["O", 0.7895, 0.3519, 0.6915], ["O", 0.9985, 0.8554, 0.2946], ["O", 0.2175, 0.2468, 0.5413], ["O", 0.825, 0.7498, 0.5257], ["Al", 0.682, 0.7498, 0.6687], ["O", 0.4281, 0.5375, 0.4061], ["O", 0.5068, 0.2727, 0.5114], ["Si", 0.0383, 0.8574, 0.7769], ["O", 0.7473, 0.0105, 0.5867], ["Si", 0.3052, 0.3914, 0.577], ["O", 0.2489, 0.6134, 0.3754], ["Si", 0.8511, 0.477, 0.79], ["Al", 0.6244, 0.7952, 0.3046], ["Si", 0.1488, 0.4374, 0.8477], ["H", 0.4764, 0.2744, 0.2095], ["H", 0.3431, 0.9332, 0.2878], ["H", 0.063, 0.677, 0.2275], ["H", 0.7154, 0.5217, 0.3125], ["H", 0.8193, 0.2801, 0.8247], ["H", 0.1958, 0.7805, 0.9128], ["H", 0.082, 0.4252, 0.9254], ["H", 0.5746, 0.9253, 0.8025]]}, "structure_after_r2scan": {"lattice_angstrom": [[11.0, 0.0, 0.0], [-5.5, 9.526, 0.0], [0.0, 0.0, 27.556]], "sites_fractional": [["Mo", 0.1055, 0.6596, 0.0589], ["S", 0.7727, 0.3253, 0.002], ["S", 0.7723, 0.3255, 0.1154], ["Mo", 0.2726, 0.9927, 0.0589], ["S", 0.9387, 0.659, 0.0021], ["S", 0.938, 0.6581, 0.1153], ["Mo", 0.106, 0.1591, 0.0586], ["S", 0.7728, 0.8257, 0.0021], ["S", 0.7729, 0.8257, 0.1156], ["Mo", 0.2731, 0.4924, 0.0588], ["S", 0.9391, 0.1588, 0.0021], ["S", 0.9397, 0.1589, 0.1156], ["Mo", 0.4398, 0.8257, 0.0589], ["S", 0.106, 0.4927, 0.0029], ["S", 0.106, 0.4925, 0.1155], ["Mo", 0.439, 0.3258, 0.0588], ["S", 0.106, 0.9922, 0.002], ["S", 0.1056, 0.9924, 0.1154], ["Mo", 0.6062, 0.6591, 0.0588], ["S", 0.2727, 0.3259, 0.0019], ["S", 0.272, 0.3256, 0.1152], ["Mo", 0.7729, 0.9923, 0.0589], ["S", 0.4398, 0.6592, 0.0021], ["S", 0.4397, 0.659, 0.1156], ["Mo", 0.606, 0.1587, 0.0586], ["S", 0.2734, 0.8266, 0.0026], ["S", 0.273, 0.826, 0.1155], ["Mo", 0.7724, 0.4921, 0.0585], ["S", 0.4392, 0.1591, 0.0021], ["S", 0.4396, 0.159, 0.1152], ["Mo", 0.9392, 0.8255, 0.0588], ["S", 0.6058, 0.4924, 0.002], ["S", 0.606, 0.4923, 0.1154], ["Mo", 0.9389, 0.3251, 0.0589], ["S", 0.6063, 0.9921, 0.0021], ["S", 0.6062, 0.9924, 0.1155], ["O", 0.3363, 0.5524, 0.7654], ["O", 0.3913, 0.0038, 0.6696], ["Si", 0.2258, 0.159, 0.7638], ["O", 0.6223, 0.945, 0.3092], ["Al", 0.3403, 0.7585, 0.4197], ["O", 0.2286, 0.299, 0.4451], ["O", 0.4691, 0.4031, 0.5782], ["O", 0.1174, 0.7976, 0.8168], ["O", 0.3293, 0.12, 0.7345], ["O", 0.2673, 0.3864, 0.3508], ["O", 0.7508, 0.3246, 0.4601], ["O", 0.4124, 0.3089, 0.2086], ["O", 0.3387, 0.0544, 0.5796], ["Si", 0.8283, 0.0563, 0.6416], ["Si", 0.3666, 0.9499, 0.6108], ["Si", 0.8806, 0.6329, 0.537], ["O", 0.3694, 0.2148, 0.2991], ["O", 0.1049, 0.4062, 0.7134], ["O", 0.3149, 0.4665, 0.8532], ["O", 0.2944, 0.7236, 0.7218], ["O", 0.9273, 0.0309, 0.4116], ["O", 0.8651, 0.1794, 0.7414], ["O", 0.0865, 0.4281, 0.4931], ["O", 0.1137, 0.1831, 0.7322], ["O", 0.4712, 0.0823, 0.4505], ["O", 0.4871, 0.8527, 0.7934], ["O", 0.7909, 0.8158, 0.3496], ["O", 0.5843, 0.561, 0.5014], ["Si", 0.5809, 0.437, 0.5349], ["O", 0.2133, 0.0469, 0.23], ["Al", 0.4101, 0.1647, 0.3523], ["Si", 0.3968, 0.4729, 0.8022], ["O", 0.4654, 0.8966, 0.5907], ["Si", 0.6073, 0.1954, 0.4813], ["Si", 0.4685, 0.1552, 0.7051], ["O", 0.9683, 0.2058, 0.6385], ["O", 0.2167, 0.8001, 0.63], ["Si", 0.8605, 0.8632, 0.405], ["O", 0.7227, 0.6107, 0.6888], ["Al", 0.1158, 0.3044, 0.3024], ["O", 0.5858, 0.1374, 0.7347], ["O", 0.0779, 0.4386, 0.308], ["Si", 0.7431, 0.1938, 0.7109], ["O", 0.4892, 0.88, 0.3925], ["O", 0.3311, 0.307, 0.7896], ["O", 0.8434, 0.6184, 0.3094], ["O", 0.1136, 0.686, 0.9051], ["Al", 0.9341, 0.4097, 0.453], ["Al", 0.0761, 0.4807, 0.3665], ["Si", 0.695, 0.7312, 0.4971], ["O", 0.7387, 0.486, 0.5515], ["O", 0.9547, 0.6099, 0.4895], ["Al", 0.5899, 0.8445, 0.5837], ["Al", 0.2417, 0.837, 0.697], ["O", 0.1097, 0.8466, 0.7242], ["Si", 0.3722, 0.5628, 0.3574], ["O", 0.0734, 0.3269, 0.8032], ["O", 0.6118, 0.739, 0.7264], ["O", 0.2527, 0.8814, 0.2939], ["O", 0.2259, 0.8253, 0.4377], ["O", 0.5356, 0.1154, 0.3449], ["Si", 0.0324, 0.2645, 0.748], ["O", 0.1948, 0.6662, 0.548], ["Al", 0.4603, 0.7339, 0.7493], ["Al", 0.3204, 0.1474, 0.532], ["O", 0.582, 0.7159, 0.6192], ["O", 0.2687, 0.0363, 0.3859], ["Al", 0.7714, 0.049, 0.5241], ["Al", 0.707, 0.6482, 0.758], ["O", 0.1874, 0.2688, 0.2537], ["Si", 0.2331, 0.5726, 0.5127], ["Si", 0.8542, 0.7694, 0.2998], ["O", 0.9805, 0.673, 0.5841], ["O", 0.8783, 0.7767, 0.7767], ["O", 0.9772, 0.1622, 0.3308], ["Si", 0.9061, 0.1495, 0.382], ["O", 0.1663, 0.5842, 0.8264], ["O", 0.9094, 0.552, 0.8427], ["Si", 0.1446, 0.8987, 0.2577], ["O", 0.7069, 0.0777, 0.6684], ["O", 0.7401, 0.7698, 0.2638], ["Al", 0.1104, 0.262, 0.492], ["Si", 0.3466, 0.3655, 0.404], ["O", 0.4768, 0.6491, 0.3158], ["O", 0.6504, 0.8409, 0.5212], ["Si", 0.0756, 0.6611, 0.8484], ["Al", 0.1685, 0.5626, 0.7532], ["O", 0.3333, 0.6696, 0.4715], ["Si", 0.2999, 0.0045, 0.4386], ["O", 0.2322, 0.0386, 0.4846], ["O", 0.0079, 0.5526, 0.4085], ["Al", 0.0961, 0.3774, 0.649], ["O", 0.5363, 0.3045, 0.6795], ["O", 0.0562, 0.3764, 0.894], ["Si", 0.2954, 0.2111, 0.249], ["O", 0.832, 0.9222, 0.6622], ["O", 0.2498, 0.3856, 0.6283], ["O", 0.0794, 0.5177, 0.6275], ["Si", 0.1123, 0.6527, 0.5978], ["O", 0.7419, 0.0986, 0.3862], ["O", 0.1228, 0.0209, 0.7947], ["Si", 0.5914, 0.0106, 0.3572], ["Al", 0.7045, 0.4422, 0.6973], ["O", 0.0823, 0.7777, 0.216], ["O", 0.9816, 0.3149, 0.4059], ["O", 0.9382, 0.1427, 0.5028], ["Al", 0.0359, 0.7107, 0.4359], ["O", 0.5623, 0.5639, 0.7998], ["O", 0.9999, 0.5437, 0.7567], ["O", 0.9671, 0.8072, 0.4139], ["O", 0.6536, 0.1084, 0.5156], ["O", 0.7822, 0.3085, 0.8017], ["O", 0.7283, 0.7805, 0.4417], ["O", 0.3155, 0.5111, 0.5433], ["O", 0.7365, 0.4902, 0.7615], ["O", 0.4462, 0.3039, 0.3939], ["O", 0.7982, 0.3509, 0.6912], ["O", 0.0168, 0.8812, 0.2929], ["O", 0.2281, 0.2471, 0.5415], ["O", 0.8354, 0.75, 0.5253], ["Al", 0.6909, 0.748, 0.6686], ["O", 0.4413, 0.5391, 0.4063], ["O", 0.5165, 0.2733, 0.5117], ["Si", 0.0466, 0.8554, 0.7768], ["O", 0.7568, 0.0096, 0.5868], ["Si", 0.3153, 0.3915, 0.5773], ["O", 0.2613, 0.6148, 0.3758], ["Si", 0.8592, 0.4754, 0.7895], ["Al", 0.6364, 0.7988, 0.3045], ["Si", 0.1562, 0.4363, 0.8479], ["H", 0.4909, 0.2942, 0.2053], ["H", 0.3435, 0.9055, 0.2811], ["H", 0.0644, 0.686, 0.2251], ["H", 0.753, 0.5355, 0.3057], ["H", 0.8238, 0.2789, 0.8263], ["H", 0.1966, 0.7677, 0.9169], ["H", 0.0784, 0.4254, 0.925], ["H", 0.5777, 0.917, 0.8063]]}, "definitions": "The barrier for holes is the channel's valence edge less the insulator's, and that for electrons is the insulator's conduction edge less the channel's. By our own rule, the glass's valence edge passes over one filled level for every 20 anions, which in oxides usually puts it 0.2 to 0.7 eV under the highest, and with nitrogen can put it further. Its conduction edge passes over up to as many empty levels that are spread over fewer than ten atoms.", "run_times": ["r²SCAN and HSE06 on the channel in our DFT code, 2 runs (3 to 12 atoms): 8 to 30 s each on 16 vCPUs (AMD EPYC, Intel Xeon).", "melt, quench and vibrations of the glass with PET-MAD, 6 runs (112 atoms): 2,626 to 3,510 s each on 4 vCPUs (AMD EPYC).", "r²SCAN relaxation of the glass in our DFT code, 6 runs (112 atoms): 91 to 248 s each on 16 vCPUs (AMD EPYC, Intel Xeon).", "levels of the glass in our DFT code, once with HSE06 and twice with dielectric-dependent PBE0, 6 runs (112 atoms): 170 to 353 s each on 16 vCPUs (AMD EPYC, Intel Xeon).", "melt and quench of the film with PET-MAD, 16 runs (138 atoms): 815 to 1,371 s each on 4 vCPUs (Intel Xeon).", "relaxation of the sheet on the film with PET-MAD and D3, 16 runs (174 atoms): 247 to 867 s each on 4 vCPUs (AMD EPYC, Intel Xeon).", "r²SCAN+rVV10 relaxation of the stack in our DFT code, 16 runs (174 atoms): 50 to 108 s each on 16 vCPUs (AMD EPYC, Intel Xeon)."]}